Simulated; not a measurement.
{"formula": "Ti3GeC2", "space_group": "P6_3/mmc", "property": "relaxed structure and ground state", "method": {"name": "vdW-DF3-opt2", "program": "VASP 6.6.1", "in_general": "The crystal is relaxed with density functional theory in VASP, a plane-wave PAW code, using vdW-DF3-opt2, a nonlocal van der Waals functional, with spin. DFT starts from a learned potential's guess (PET-MAD or PET-OMat) where that lies near the starting structure, and from the starting structure too where the guess goes far. A few collinear magnetic orders are tried wherever a moment survives, and the relaxation keeps the starting symmetry unless such an order lowers it. All this is at 0 K, for perfectly ordered crystals, without zero-point energy, spin–orbit coupling or a Hubbard U. VASP gives the energies, forces and stresses, and our own optimiser moves the atoms and the cell, with the stress corrected for the finite cutoff."}, "structure": {"cell": {"a": 3.081, "c": 17.75}, "sites": [["Ti", "2a", 0, 0, 0], ["Ti", "4f", "1/3", "2/3", 0.1328], ["Ge", "2b", 0, 0, 0.25], ["C", "4f", "1/3", "2/3", 0.5717]], "relaxed_in": "vdW-DF3-opt2", "starting_structure": "a calculated one from the Materials Project", "before_relaxation": {"space_group": "P6_3/mmc", "cell": {"a": 3.092, "c": 17.814}, "sites": [["Ti", "2a", 0, 0, 0], ["Ti", "4f", "1/3", "2/3", 0.133], ["Ge", "2b", 0, 0, 0.25], ["C", "4f", "1/3", "2/3", 0.572]]}}, "values": {"volume_Å3_per_atom": 12.16, "density_g_per_cm3": 5.47, "formation_energy_eV_per_atom": -0.932, "band_gap_eV": 0.0, "magnetic_order": "none"}, "notes_on_the_results": {"notes": ["Relaxed Ti₃GeC₂: space group P6_3/mmc, 12 atoms in the primitive cell, 12.16 Å³ per atom, 5.47 g/cm³", "Neighbours: Ti1 has 6 C at 2.19 Å and 12 Ti (6 at 2.95 and 6 at 3.08 Å) [TiC₆ octahedron]. Ti2 has 3 C at 2.08 Å, 3 Ge at 2.74 Å and 9 Ti (3 at 2.95 and 6 at 3.08 Å). Ge has 6 Ti at 2.74 Å and 6 Ge at 3.08 Å [anticuboctahedron]. C has 6 Ti (3 at 2.08 and 3 at 2.19 Å) [CTi₆ octahedron, angles 87 to 95°].", "Formation energy: −0.932 eV per atom, from ω-Ti (space group P6/mmm; vdW-DF3-opt2 puts this form 12 meV per atom lower than hcp Ti), Ge (space group Fd-3m) and graphite (space group P6_3/mmc).", "Magnetism: no moments. No lower state came from starting with parallel spins.", "Band gap (vdW-DF3-opt2): none, so it is a metal. The density of states at the Fermi level, averaged over about 0.1 eV, is 0.30 per eV per atom."]}, "run_times": {"this_calculation": ["VASP, vdW-DF3-opt2 single point, 4 runs (12 atoms): from 41 s (36 k-points, spin-polarised, light settings) to 1.8 min (200 k-points, spin-polarised, light settings) on 16 vCPUs, summing to 5.3 min.", "The learned potential PET-OMat, finite-difference Hessian to precondition DFT's relaxation, 2 runs (12 atoms): 7 to 8 s each on 4 vCPUs (Intel Xeon).", "VASP, vdW-DF3-opt2 relaxation, 2 runs (12 atoms): 4.5 min (200 k-points, 4 steps) and 4.5 min (507 k-points, 3 steps) on 16 vCPUs.", "VASP, vdW-DF3-opt2 single point with band energies (12 atoms, 507 k-points, bands at 90 k-points): 3.0 min on 16 vCPUs (AMD EPYC).", "Together these used 4.6 vCPU-hours."]}}